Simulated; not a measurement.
{"formula": "CrMn2Rh9", "space_group": "P4/mmm", "property": "magnetic moments under pressure", "method": {"name": "r²SCAN, from cells of slightly less and more volume with the shape and atoms relaxed, at 0 K", "program": "dft", "known_error": "In our tests of r²SCAN on three strongly magnetic metals, the net moment's fall with pressure was within 12% of the measured one in two of them, but three times too small in YFe₂, and in 29 crystals whose d ln m/d ln V was 1 or more, another meta-GGA found no magnetic order in half, and typically differed by a factor of two in the rest."}, "notes": ["The remaining notes are on the crystal's structure and ground state.", "r²SCAN puts the magnetic metals Cr, Fe and Co too low in energy beside many of their compounds, so one that has been made can seem unstable, most of all where that element is among its competing phases.", "r²SCAN can give a metal moments that are too large, or that the real one lacks, and can choose the wrong order."], "caution": "The crystal's structure or ground state is in some doubt; see the notes after the results.", "values": {"log_moment_slope_with_log_volume": 1.17, "hydrostatic_bulk_modulus_GPa": 224}, "structure": {"cell": {"a": 3.787, "c": 11.418}, "sites": [["Cr", "1a", 0, 0, 0], ["Mn", "2g", 0, 0, 0.3331], ["Rh", "1c", 0.5, 0.5, 0], ["Rh", "2e", 0, 0.5, 0.5], ["Rh", "2h", 0.5, 0.5, 0.3324], ["Rh", "4i", 0, 0.5, 0.1635]], "relaxed_in": "r²SCAN", "starting_structure": "a calculated one from the Alexandria database"}, "ground_state": {"method": "r²SCAN", "program": "dft", "energy_above_hull_meV_per_atom": 5, "magnetic_order": "ferrimagnetic", "kind_of_order_is_decided_in_this_method": false}, "notes_on_the_results": {"notes": ["With 2% less and more volume (steps of 0.02 in ln V), and the shape and atoms relaxed, in the same magnetic order, the pressure changes by +4.71 and −4.25 GPa, which is a bulk modulus of 224 GPa. Each 1% of volume changes a by 0.33% and c by 0.33%.", "The integral of the spin density's size, which is 1.04 μB per atom, changes by −2.36% when squeezed and by +2.33% when stretched, so d ln m/d ln V is 1.17. The net moment changes by −0.015 and +0.010 μB per formula unit.", "The remaining notes are on the crystal's structure and ground state.", "The magnetic order is undecided, since most of the net moment is that of Cr spins, alone or in chains or layers, on which the other spins' couplings largely cancel, and no order was obtained that differs only in that these alternate.", "In its magnetic order, a distortion shifts atoms by up to 0.03 Å, which is averaged out in the structure that is given."]}, "run_times": {"this_property": ["r²SCAN relaxation in a fixed cell, 5 runs (12 atoms, 486 k-points, spin-polarised): from 20 s (1 step) to 44 s (4 steps) on 16 vCPUs, summing to 2.7 min."]}}